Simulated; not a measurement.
{"formula": "C14H10MnN6Ni", "space_group": "C2/m", "property": "phonon spectrum", "method": {"name": "harmonic phonons by finite displacements in r²SCAN+rVV10", "program": "Our DFT code for the forces and phonopy 4.13 for the interpolation, with our own scripts for the force constants and sums", "known_error": "In our tests of r²SCAN, 11 of 136 crystals with a measured structure had an imaginary mode, and in 7 crystals whose lowest mode was at 20i to 73i cm⁻¹, VASP's lay within 9 cm⁻¹ of it."}, "notes": ["The force constants are from frozen waves at 6 distinct wavevectors, on a superlattice that is at least 13 Å across.", "The LO–TO splitting is from Born charges and ε∞ found by perturbation theory in our DFT code with PBEsol+U, on the crystal as relaxed in PBEsol+U, with a U of 3.9 eV on Mn and 6.2 eV on Ni, so the longitudinal modes and the highest frequency are less sure than the rest.", "The zone's boundary is listed only where a wave doubles the cell.", "The dispersion's lines are in the reciprocal axes of the conventional cell, and run from Γ up to the wave that doubles the primitive cell. A point with * is interpolated, which is least sure for the lowest branches, and can make a real mode imaginary. At ζ = 0 the longitudinal modes have their shift for that direction. Only the lowest and the highest modes are listed, and … stands for the rest.", "A negative frequency is an imaginary one.", "Wavevectors q are in the reciprocal axes of the conventional cell.", "The remaining notes are on the crystal's structure and ground state.", "Without a U, the gap in r²SCAN+rVV10 of a compound with moments on an open d shell can be several times too narrow.", "r²SCAN+rVV10 can choose the wrong magnetic order, or give one to a crystal that really has none."], "caution": "Some of these results are doubtful; see the notes after them.", "structure": {"cell": {"a": 15.488, "b": 7.238, "c": 6.935, "beta": 107.54}, "sites": [["Mn", "2a", 0, 0, 0], ["Ni", "2d", 0, 0.5, 0.5], ["C", "4i", 0.1553, 0, 0.7805], ["C", "4i", 0.2077, 0, 0.1279], ["C", "4i", 0.2427, 0, 0.7666], ["C", "4i", 0.2969, 0, 0.127], ["C", "4i", 0.3153, 0, 0.9433], ["C", "8j", 0.0277, 0.322, 0.341], ["N", "4i", 0.1379, 0, 0.9584], ["N", "8j", 0.0424, 0.21, 0.235], ["H", "4i", 0.097, 0, 0.6461], ["H", "4i", 0.1902, 0, 0.2679], ["H", "4i", 0.2539, 0, 0.6197], ["H", "4i", 0.3512, 0, 0.2694], ["H", "4i", 0.3844, 0, 0.9376]], "relaxed_in": "r²SCAN+rVV10", "starting_structure": "a measured one from the Crystallography Open Database"}, "values": {"has_imaginary_modes": true, "most_imaginary_frequency_cm-1": -47, "most_imaginary_at": "Γ", "highest_frequency_cm-1": 3195, "optical_frequencies_at_gamma_cm-1": [-47, 51, 58, 59, 62, 70, 80, 88, 102, 106, 131, 134, 139, 153, 162, 163, 167, 173, 195, 210, 219, 231, 252, 319, 331, 347, 377, 384, 413, 421, 423, 457, 457, 475, 476, 486, 516, 573, 576, 637, 638, 667, 668, 699, 708, 762, 763, 873, 880, 957, 961, 993, 996, 1015, 1016, 1032, 1032, 1052, 1055, 1083, 1083, 1091, 1092, 1168, 1169, 1236, 1238, 1321, 1323, 1384, 1384, 1470, 1471, 1510, 1510, 1605, 1606, 1634, 1634, 2174, 2176, 2186, 2208, 3108, 3109, 3162, 3163, 3168, 3169, 3180, 3180, 3194, 3195], "frequencies_at_zone_boundary_cm-1": {"q = (1, 0, 0)": [-41, 22, 33, 39, 45, 50, 60, 61, 71, 72, 79, 96, 104, 129, 142, 143, 151, 165, 168, 168, 178, 194, 209, 224, 231, 261, 320, 330, 347, 377, 384, 413, 421, 421, 458, 458, 475, 476, 487, 516, 573, 576, 637, 639, 667, 668, 699, 711, 762, 762, 873, 880, 958, 959, 992, 997, 1014, 1017, 1032, 1032, 1054, 1055, 1082, 1084, 1092, 1092, 1168, 1169, 1236, 1239, 1321, 1323, 1384, 1384, 1470, 1471, 1509, 1511, 1605, 1606, 1634, 1636, 2174, 2176, 2186, 2208, 3108, 3109, 3162, 3163, 3168, 3169, 3180, 3180, 3194, 3195], "q = (0, 0, 1/2)": [4, 29, 38, 60, 61, 71, 72, 76, 82, 94, 96, 99, 105, 106, 130, 144, 147, 154, 158, 182, 191, 201, 204, 215, 222, 237, 322, 323, 348, 374, 381, 412, 419, 422, 454, 462, 477, 488, 490, 516, 570, 575, 637, 638, 664, 664, 695, 700, 760, 763, 879, 891, 958, 960, 990, 995, 1015, 1016, 1031, 1032, 1053, 1054, 1088, 1090, 1090, 1091, 1167, 1169, 1234, 1238, 1321, 1323, 1380, 1381, 1473, 1474, 1511, 1512, 1606, 1606, 1633, 1634, 2172, 2179, 2189, 2207, 3108, 3109, 3162, 3162, 3169, 3169, 3180, 3180, 3194, 3195], "q = (1, 0, 1/2)": [27, 32, 39, 51, 64, 64, 71, 78, 87, 91, 95, 101, 103, 106, 134, 148, 150, 152, 157, 183, 191, 199, 204, 216, 228, 237, 320, 323, 348, 374, 380, 412, 419, 420, 454, 460, 478, 488, 490, 516, 570, 575, 637, 639, 663, 666, 694, 701, 760, 763, 879, 893, 958, 960, 992, 993, 1016, 1016, 1030, 1032, 1053, 1054, 1089, 1089, 1090, 1091, 1167, 1170, 1234, 1235, 1321, 1323, 1380, 1380, 1473, 1474, 1511, 1512, 1605, 1608, 1633, 1633, 2172, 2178, 2189, 2207, 3108, 3109, 3162, 3162, 3168, 3169, 3180, 3180, 3194, 3194], "q = (1/2, 1/2, 0)": [35, 35, 40, 42, 52, 57, 66, 71, 86, 89, 90, 110, 113, 129, 132, 134, 143, 156, 157, 174, 199, 201, 206, 207, 217, 224, 321, 322, 354, 380, 381, 415, 422, 423, 455, 469, 475, 485, 494, 514, 570, 573, 637, 638, 667, 667, 707, 707, 762, 763, 876, 877, 958, 960, 994, 995, 1015, 1016, 1032, 1032, 1053, 1054, 1083, 1083, 1092, 1092, 1168, 1169, 1237, 1238, 1322, 1322, 1384, 1384, 1470, 1470, 1510, 1510, 1606, 1606, 1634, 1635, 2172, 2178, 2190, 2206, 3108, 3109, 3162, 3163, 3168, 3169, 3180, 3180, 3194, 3194], "q = (1/2, 1/2, 1/2)": [41, 51, 54, 57, 62, 64, 66, 68, 70, 77, 99, 107, 110, 124, 128, 130, 145, 161, 162, 166, 175, 181, 193, 219, 238, 239, 320, 330, 358, 377, 378, 413, 419, 421, 461, 468, 471, 476, 492, 514, 573, 574, 637, 639, 664, 665, 697, 699, 761, 762, 886, 887, 958, 959, 992, 994, 1016, 1016, 1031, 1031, 1053, 1054, 1089, 1089, 1090, 1091, 1167, 1169, 1234, 1236, 1322, 1322, 1380, 1380, 1473, 1474, 1512, 1512, 1606, 1606, 1633, 1633, 2175, 2176, 2191, 2206, 3108, 3109, 3162, 3162, 3169, 3169, 3180, 3180, 3194, 3194]}, "dispersion_cm-1": {"(ζ, 0, 0)": {"ζ = 0": [-47, 0, 0, 0, 51, 58, 59, 62, 70, 80, 89, 102, 106, 131, 134, 145, 153, "…", 3168, 3169, 3180, 3180, 3194, 3195], "ζ = 1/2*": [-44, 13, 20, 40, 48, 51, 57, 62, 70, 80, 80, 98, 106, 130, 138, "…", 3169, 3180, 3180, 3194, 3195], "ζ = 1": [-41, 22, 33, 39, 45, 50, 59, 61, 71, 73, 79, 96, 104, 129, 142, "…", 3169, 3180, 3180, 3194, 3195]}, "(0, ζ, 0)": {"ζ = 0": [-47, 0, 0, 0, 51, 58, 61, 62, 70, 80, 88, 102, 107, 131, 136, 139, 153, "…", 3169, 3180, 3180, 3194, 3195], "ζ = 1/2*": [27, 35, 41, 45, 46, 60, 68, 71, 87, 88, 90, 111, 114, 130, 131, "…", 3163, 3168, 3169, 3180, 3180, 3194, 3194], "ζ = 1": [-41, 22, 33, 39, 45, 50, 59, 61, 71, 73, 79, 96, 104, 129, 142, "…", 3169, 3180, 3180, 3194, 3195]}, "(0, 0, ζ)": {"ζ = 0": [-47, 0, 0, 0, 51, 58, 59, 62, 70, 80, 89, 102, 106, 131, 134, 139, 153, "…", 3168, 3169, 3180, 3180, 3194, 3195], "ζ = 1/4*": [-35, 20, 32, 49, 56, 60, 68, 71, 78, 81, 86, 102, 107, 126, 131, "…", 3169, 3180, 3180, 3194, 3195], "ζ = 1/2": [4, 29, 38, 60, 61, 71, 72, 76, 82, 94, 96, 99, 105, 106, 130, "…", 3169, 3180, 3180, 3195, 3195]}}, "density_of_states": {"bin_width_cm-1": 200, "percent_of_modes": [23, 9, 11, 8, 6, 12, 6, 4, 4, 0, 3, 1, 0, 0, 0, 10], "percent_imaginary": 0.4}, "mean_frequency_cm-1": null, "zero_point_energy_meV_per_atom": null, "vibrational_entropy_J_per_K_mol_atoms": null, "isochoric_heat_capacity_J_per_K_mol_atoms": null}, "ground_state": {"method": "r²SCAN+rVV10", "program": "our DFT code", "energy_above_hull_meV_per_atom": 228, "magnetic_order": "antiferromagnetic"}, "notes_on_the_results": {"notes": ["There are imaginary modes at 2 of the 6 wavevectors that were calculated. The lowest calculated mode is 47i cm⁻¹ at Γ. It has 73% of its kinetic energy on C and 20% on H, and moves the atoms mostly along b. H moves furthest. So the crystal would distort at 0 K, unless zero-point motion prevents it. Heat can make such a structure stable, which harmonic phonons can't show.", "The optical frequencies at Γ are without the shift of the longitudinal modes, which takes none above the highest.", "The sums over the modes don't count as values, since they need every mode to be real. With every imaginary mode, which is 0.4% of all, taken as a real one of the same size, the sums over the zone give a mean frequency of 990 cm⁻¹, a zero-point energy of 184.0 meV per atom, and at 298 K an entropy of 14.0 and a heat capacity of 11.3 J/(K·mol of atoms). The lowest gap in the spectrum runs from 268 to 319 cm⁻¹.", "The forces are those of its calculated antiferromagnetic order at 0 K.", "The remaining notes are on the crystal's structure and ground state.", "Its volume ends 7% smaller than in the measured structure from which it began. The calculation leaves out thermal and zero-point expansion."]}, "run_times": {"this_property": ["Our DFT code, r²SCAN+rVV10 single point, 257 runs (spin-polarised): from 48 s (64 atoms, 48 k-points) to 3.5 min (128 atoms, 24 k-points) on 16 vCPUs, summing to 8.0 h.", "Our DFT code, PBEsol+U single point, 2 runs (64 atoms, 24 k-points, spin-polarised): 15 to 18 s each on 16 vCPUs (AMD EPYC).", "Our DFT code, PBEsol+U search for the lowest filling of the orbitals (64 atoms, 4 k-points, spin-polarised, light settings): 20 s on 4 vCPUs (AMD EPYC).", "Our DFT code, PBEsol+U relaxation, 3 runs (64 atoms, spin-polarised): from 26 s (18 k-points, 2 steps) to 2.3 min (24 k-points, 19 steps) on 16 vCPUs (AMD EPYC), summing to 3.4 min.", "Our DFT code, PBEsol+U single point with band energies, 3 runs (64 atoms, 45 k-points, spin-polarised): from 47 s (bands at 28 k-points) to 68 s (bands at 52 k-points) on 16 vCPUs (AMD EPYC), summing to 2.8 min.", "Our DFT code, PBEsol+U DFPT permittivity and Born charges with their ground state (64 atoms, 24 k-points, further k-points of its own for the field's response, spin-polarised): 2.6 min on 16 vCPUs (AMD EPYC).", "phonopy, phonon spectrum and thermal properties from given force constants (32 atoms): 62 s on 4 vCPUs (Intel Xeon).", "phonopy, phonon density of states from given force constants (32 atoms): 19 s on 4 vCPUs (Intel Xeon).", "phonopy, phonon dispersion from given force constants (32 atoms): 4 s on 4 vCPUs (Intel Xeon).", "Together these used 130 vCPU-hours."]}}